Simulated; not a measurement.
{"material": "amorphous Si₅₆C₃₁H₇O₆ at 2.171 g/cm³", "nominal_atomic_percent": {"C": 31.0, "H": 7.0, "O": 6.0, "Si": 56.0}, "how_its_cells_were_made": "Learned potentials (NEPs) cooled 6 melts of about 105 atoms (starting temperature 3100 to 3600 K) at 6.9 to 110 K/ps, at the stated density. Of several coolings of each, the amorphous one of lowest energy was annealed by the learned potential PET-MAD. The amorphous ones were 5 from the NEP fitted to PBEsol. VASP, in r²SCAN+rVV10 without spin, then relaxed each glass's atoms at 0 K. Springs hindered gas molecules from forming while it was hot, and O from bonding to C or H. The density is an input. So fast a quench leaves far more dangling bonds than a real film has, and the composition may really crystallise or unmix.", "remarks": ["Some of these results are doubtful; see the notes after them."], "cell": "Number 2 of 5. One cell's values scatter about the glass's.", "atoms_in_the_cell": {"C": 32, "H": 6, "O": 7, "Si": 58}, "structure": {"method": "A learned potential's quench, last relaxed in r²SCAN+rVV10 by our DFT code.", "cubic_cell_side_angstrom": 11.769, "positions_angstrom": {"C": [[4.45, 3.27, 9.01], [11.72, 3.08, 3.06], [1.06, 1.33, 5.58], [10.24, 3.05, 5.88], [4.75, 10.47, 7.9], [3.19, 5.7, 7.6], [6.31, 1.77, 7.14], [11.06, 10.6, 4.55], [7.33, 7.05, 4.8], [9.52, 8.29, 5.81], [8.43, 3.82, 8.52], [4.75, 8.96, 4.98], [0.31, 7.65, 4.83], [5.11, 1.75, 1.36], [1.49, 3.64, 7.74], [7.65, 10.14, 4.3], [6.02, 4.92, 6.84], [2.27, 10.9, 3.62], [1.28, 4.53, 4.87], [5.94, 5.79, 9.32], [3.11, 0.87, 7.96], [4.79, 0.42, 10.42], [9.72, 8.44, 2.78], [2.15, 10.2, 6.23], [10.04, 5.47, 4.04], [3.7, 3.04, 6.1], [2.96, 4.15, 2.0], [2.53, 2.11, 11.17], [3.24, 5.06, 10.62], [4.7, 0.17, 5.25], [10.97, 5.84, 6.67], [7.98, 9.84, 0.96]], "H": [[10.43, 8.64, 0.02], [1.01, 4.35, 0.14], [9.13, 10.97, 6.61], [1.39, 7.76, 4.91], [8.59, 7.11, 0.53], [0.71, 5.61, 2.4]], "O": [[9.46, 11.33, 2.44], [3.01, 11.65, 1.07], [8.07, 6.68, 7.72], [6.15, 8.48, 2.52], [4.87, 7.73, 7.56], [6.97, 9.01, 6.9], [5.82, 4.04, 11.61]], "Si": [[8.6, 9.97, 2.72], [11.72, 5.83, 4.9], [2.77, 10.8, 7.91], [3.55, 10.49, 4.93], [6.42, 11.67, 4.29], [3.86, 0.97, 0.19], [5.05, 4.56, 10.25], [2.88, 4.33, 8.86], [1.94, 6.86, 8.4], [9.75, 2.52, 7.63], [7.64, 2.02, 8.47], [7.31, 5.28, 8.27], [9.57, 4.81, 5.78], [2.91, 6.91, 10.61], [10.49, 0.3, 3.48], [6.47, 2.62, 0.34], [1.01, 11.32, 5.13], [11.45, 8.95, 3.57], [1.31, 4.36, 2.98], [9.36, 10.11, 5.42], [8.83, 2.42, 0.92], [10.6, 2.64, 11.13], [4.56, 2.11, 4.74], [3.65, 7.85, 3.78], [4.94, 6.15, 7.82], [3.64, 1.7, 9.54], [9.17, 7.2, 4.12], [0.68, 1.37, 11.52], [9.21, 2.16, 4.57], [3.87, 2.51, 2.58], [4.65, 8.62, 11.25], [6.44, 8.62, 4.14], [1.29, 8.96, 7.43], [7.92, 0.01, 0.6], [2.76, 7.98, 0.93], [4.89, 0.41, 7.11], [2.15, 2.02, 6.87], [0.24, 1.47, 2.12], [0.21, 2.83, 4.98], [10.15, 4.0, 9.35], [1.93, 9.22, 2.76], [2.51, 4.48, 6.3], [9.93, 3.73, 2.94], [7.13, 5.26, 5.43], [6.93, 1.92, 5.27], [6.13, 9.51, 1.19], [6.7, 0.94, 10.48], [4.67, 10.45, 9.78], [6.0, 0.13, 1.96], [5.32, 9.06, 6.84], [9.26, 8.39, 0.9], [11.14, 7.74, 6.47], [2.44, 3.93, 0.09], [5.15, 3.28, 7.27], [2.37, 0.58, 2.48], [3.28, 6.12, 2.34], [0.15, 4.99, 8.07], [7.95, 7.75, 6.5]]}}, "density": {"method": "It's an input.", "g_per_cm3": 2.17}, "pressure": {"method": "The static pressure at that density, in r²SCAN+rVV10 by our DFT code.", "known_error": "It was within 1.5 GPa of VASP's in 19 films. It depends on the quench, and isn't a prediction of a deposited film's stress.", "gpa": -4.0}, "thermal_conductivity": {"method": "Calculated by the harmonic theory of Allen and Feldman, in r²SCAN+rVV10 without spin, by our plane-wave PAW DFT code. That relaxed the cell's atoms again at its volume, to 0.003 eV/Å, and found its force constants by perturbation theory, at 500 eV and the k-point (¼, ¼, ¼). They were interpolated to 4×4×4 wavevectors, with the long-ranged forces of the Born charges. A mode's diffusivity sums its couplings to the others by the heat flux, and we gave that sum's delta function a Gaussian's standard deviation of 1.5 meV, which is four spacings of the lower half of the modes. The modes have Bose–Einstein statistics, and the structure is frozen at every temperature. Anharmonicity, the long free paths of sound waves, any electrons' heat and a film's interfaces are left out.", "known_error": "It failed its check, and can read far too low. For 17 films of silicon nitride, silicon and carbon at room temperature, it gave a median 0.7 of the measured value, and 0.4 to 1.0 for eight in ten. It told them apart no better than one constant does. Hydrogenated silicon came out at a third of the measured value, and a bulk diamond-like carbon at under a tenth. Three carbon films read 0.8 to 1.5 at room temperature, and 0.4 to 0.9 at 100 K.", "cautions": ["Some of these results are doubtful; see the notes after them."], "at_300_k_w_per_m_k": 0.737, "along_x_y_and_z_at_300_k_w_per_m_k": [0.753, 0.793, 0.667], "by_temperature_w_per_m_k": {"100 K": 0.347, "150 K": 0.51, "200 K": 0.617, "250 K": 0.689, "300 K": 0.737, "400 K": 0.796, "500 K": 0.828, "600 K": 0.848}, "notes_on_the_results": {"cautions": ["In this cell, halving or doubling the Gaussian changes the value at 100 K by 13%."]}}, "dielectric_response": {"method": "Perturbation theory in r²SCAN+rVV10 by our DFT code, on a shifted 2×2×2 mesh, with the ions' part from the harmonic modes at Γ. One soft mode can dominate that part in a cell.", "known_error": "These weren't checked against measurements, and defect levels in a quenched cell's gap can inflate them. In 16 cells the electronic constant was a median 7% above that of a method in VASP, and the static one 11%.", "electronic_dielectric_constant": 9.4, "static_dielectric_constant": 13.4, "mean_born_charges_e": {"C": -2.7, "H": -0.43, "O": -2.31, "Si": 1.82}}, "notes_on_the_results": {"remarks": ["1 of the 6 melts ended with crystallites or stacked layers, and is left out.", "The cells that count have small voids, as 4% of their volume lies over 2.5 Å from any atom."]}, "run_times": ["r²SCAN+rVV10 relaxation, perturbation theory with a field and Allen–Feldman sums in our DFT code (103 atoms): 812 s on 16 vCPUs (AMD EPYC)."]}